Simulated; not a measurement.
{"formula": "YZrAg", "space_group": "Cmcm", "property": "electric field gradients and quadrupole couplings", "method": {"name": "r²SCAN", "program": "dft", "known_error": "In our tests on 74 crystals, 83 quadrupole couplings of various elements lay typically 10% from the measured ones, and within 25% four times in five, though small ones can be far off."}, "notes": ["The gradients are for atoms at rest. Vzz is the tensor's principal value of largest size. A coupling is the size of eQVzz/h, for the isotope's tabulated quadrupole moment Q (Stone, IAEA, INDC(NDS)-0833, 2021)."], "caution": "Some of these results are doubtful; see the notes after them.", "structure": {"cell": {"a": 3.465, "b": 16.072, "c": 5.117}, "sites": [["Y", "4c", 0, 0.0871, 0.25], ["Zr", "4c", 0, 0.7705, 0.25], ["Ag", "4c", 0, 0.4188, 0.25]], "relaxed_in": "r²SCAN", "starting_structure": "a calculated one from the Alexandria database"}, "values": {"sites": {"Y": {"Vzz_1e21_V_per_m2": -4.22, "asymmetry": 0.88}, "Zr": {"Vzz_1e21_V_per_m2": -5.66, "asymmetry": 0.96, "Vzz_axis": "along a", "isotope": "91Zr", "quadrupole_coupling_size_MHz": 24.1, "highest_NQR_line_MHz": 6.41}, "Ag": {"Vzz_1e21_V_per_m2": 1.88, "asymmetry": 0.65}}}, "ground_state": {"method": "r²SCAN", "program": "dft", "energy_above_hull_meV_per_atom": 85, "magnetic_order": "none"}, "notes_on_the_results": {"notes": ["At Y and Ag, a coarser mesh of k-points may change the gradient by up to a quarter, or by 0.04 × 10²¹ V/m² where it is small.", "Where the asymmetry is near 1, Vzz's sign and axis say little."]}, "run_times": {"this_property": ["r²SCAN single point with electric field gradients (6 atoms, 2,750 k-points): 16 s on 16 vCPUs (AMD EPYC).", "r²SCAN single point with electric field gradients (6 atoms, 1,280 k-points): 23 s on 4 vCPUs (AMD EPYC).", "Together these used 5.8 vCPU-minutes."]}}